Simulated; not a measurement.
{"formula": "K2LiVSe4", "space_group": "Fddd", "property": "Bader charges", "method": {"name": "r²SCAN+rVV10, with Bader's analysis of the density", "program": "our DFT code", "known_error": "In our tests on over 100 crystals, our DFT code's and VASP's mean charges of an element differed by 0.01 e in the median, and by about 0.3 e at most, in perchlorates, where our DFT code's match a calculation with all the electrons."}, "notes": ["A Bader charge is not an oxidation state: in a salt it's usually smaller, and in an alloy it also counts how the atoms share the space.", "Our own script averages the atoms' charges, and gives any maximum of the density on a bond between two like atoms of a non-metal or metalloid to those atoms.", "The remaining notes are on the crystal's structure and ground state.", "The gap in r²SCAN+rVV10 is typically 20 to 30% too narrow, by our tests."], "structure": {"origin_choice": 2, "cell": {"a": 6.006, "b": 13.003, "c": 22.859}, "sites": [["K", "16g", 0.125, 0.125, 0.4444], ["Li", "8a", 0.125, 0.125, 0.125], ["V", "8b", 0.125, 0.125, 0.625], ["Se", "32h", 0.0937, 0.2734, 0.9324]], "relaxed_in": "r²SCAN+rVV10", "starting_structure": "a calculated one, made by putting other elements into a structure from the Materials Project or the Crystallography Open Database and relaxing it with the learned potential PET-OMat"}, "values": {"mean_charges_e": {"K": 0.83, "Li": 0.87, "V": 1.42, "Se": -0.99}, "mean_basin_volumes_Å3": {"K": 22.3, "Li": 3.6, "V": 10.7, "Se": 41.0}}, "ground_state": {"method": "r²SCAN+rVV10", "program": "our DFT code", "energy_above_hull_meV_per_atom": 0, "magnetic_order": "none"}, "run_times": {"this_property": ["Our DFT code, r²SCAN+rVV10 single point with Bader charges (16 atoms, 96 k-points): 29 s on 16 vCPUs (Intel Xeon)."]}}